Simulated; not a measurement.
{"series": "Ions by the loss of CH2tBu from M(CH2tBu)Cl3, in the gas", "what_changes": "the central atom, M", "about": "These values are gathered from the members' own records, and the series may have further members that aren't given here. A pair of members is compared in the methods that have both. The methods disagree on it if two put it in opposite orders, each by more than any stated margin, and it's otherwise too close to tell if one is within that margin. Signs are counted likewise. A percentage is null where the mean size is within the margin. Agreement between methods doesn't show that they're right.", "quantities": [{"quantity": "the threshold at 0 K of dissociative attachment, with the electron on what is lost, in eV", "methods_and_checks": ["A threshold is the least energy that an electron has to bring for the parts at rest, with no barrier or resonance calculated, and a negative one means that the step gives out energy. Single points in PySCF, in a triple-zeta basis with diffuse functions (quadruple zeta for CCSD(T)), on ωB97X-D3(BJ) structures, with a shared spin–orbit shift and, unless the value is vertical, zero-point energy. A member may never have been made. Each ion has the lowest form that any start reached. Other isomers weren't searched for, and may lie lower. Thresholds of attachment aren't checked against measurements."], "members": [{"member": "e⁻ + Ti(CH2tBu)Cl3 → TiCl3 + CH2tBu⁻", "ωB97M-V": 1.91, "PBE0-D3(BJ)": 2.12, "r²SCAN-D4": 2.24, "B2GP-PLYP-D3(BJ)": 2.28}, {"member": "e⁻ + Zr(CH2tBu)Cl3 → ZrCl3 + CH2tBu⁻", "ωB97M-V": 2.78, "PBE0-D3(BJ)": 2.87, "r²SCAN-D4": 2.76, "B2GP-PLYP-D3(BJ)": 2.93}, {"member": "e⁻ + Hf(CH2tBu)Cl3 → HfCl3 + CH2tBu⁻", "ωB97M-V": 3.19, "PBE0-D3(BJ)": 3.23, "r²SCAN-D4": 3.11, "B2GP-PLYP-D3(BJ)": 3.28}, {"member": "e⁻ + Si(CH2tBu)Cl3 → SiCl3 + CH2tBu⁻", "ωB97M-V": 3.82, "PBE0-D3(BJ)": 3.73, "r²SCAN-D4": 3.53, "B2GP-PLYP-D3(BJ)": 3.78, "CCSD(T)": 3.75}, {"member": "e⁻ + Ge(CH2tBu)Cl3 → GeCl3 + CH2tBu⁻", "ωB97M-V": 3.17, "PBE0-D3(BJ)": 3.2, "r²SCAN-D4": 3.0, "B2GP-PLYP-D3(BJ)": 3.28}, {"member": "e⁻ + Sn(CH2tBu)Cl3 → SnCl3 + CH2tBu⁻", "ωB97M-V": 2.79, "PBE0-D3(BJ)": 2.81, "r²SCAN-D4": 2.61, "B2GP-PLYP-D3(BJ)": 2.87}], "agreement": {"margin": 0.05, "all methods": {"on_each_member's_sign": {"agree": 6, "disagree": 0}, "on_each_pair's_order": {"agree": 13, "disagree": 0, "too_close_to_tell": 2}}, "PBE0-D3(BJ) against ωB97M-V": {"on_each_member's_sign": {"agree": 6, "disagree": 0}, "on_each_pair's_order": {"agree": 13, "disagree": 0, "too_close_to_tell": 2}, "mean_difference": 0.05, "mean_absolute_difference_as_percent_of_the_mean_size": 2.7, "mean_absolute_difference_in_changes_between_members_as_percent_of_their_mean_size": 15.4}, "r²SCAN-D4 against ωB97M-V": {"on_each_member's_sign": {"agree": 6, "disagree": 0}, "on_each_pair's_order": {"agree": 13, "disagree": 0, "too_close_to_tell": 2}, "mean_difference": -0.0683, "mean_absolute_difference_as_percent_of_the_mean_size": 6.1, "mean_absolute_difference_in_changes_between_members_as_percent_of_their_mean_size": 32.9}, "B2GP-PLYP-D3(BJ) against ωB97M-V": {"on_each_member's_sign": {"agree": 6, "disagree": 0}, "on_each_pair's_order": {"agree": 13, "disagree": 0, "too_close_to_tell": 2}, "mean_difference": 0.127, "mean_absolute_difference_as_percent_of_the_mean_size": 4.8, "mean_absolute_difference_in_changes_between_members_as_percent_of_their_mean_size": 20.4}}}, {"quantity": "the threshold at 0 K of dissociative ionisation, in eV", "methods_and_checks": ["A threshold is the least energy that an electron has to bring for the parts at rest, with no barrier or resonance calculated, and a negative one means that the step gives out energy. Single points in PySCF, in a triple-zeta basis with diffuse functions (quadruple zeta for CCSD(T)), on ωB97X-D3(BJ) structures, with a shared spin–orbit shift and, unless the value is vertical, zero-point energy. A member may never have been made. Each ion has the lowest form that any start reached. Other isomers weren't searched for, and may lie lower. The check that follows covers only the members that are marked as within it. On 16 measured thresholds of dissociative ionisation (of halomethanes, three hydrides and three carbonyls), ωB97M-V is off by a mean of 0.25 eV (2.1%), which passes the limit of 3% that was set beforehand, as do its trends."], "members": [{"member": "e⁻ + Ti(CH2tBu)Cl3 → TiCl3⁺ + CH2tBu + 2 e⁻", "ωB97M-V": 11.21, "PBE0-D3(BJ)": 11.06, "r²SCAN-D4": 10.86, "B2GP-PLYP-D3(BJ)": 11.07}, {"member": "e⁻ + Zr(CH2tBu)Cl3 → ZrCl3⁺ + CH2tBu + 2 e⁻", "ωB97M-V": 10.79, "PBE0-D3(BJ)": 10.65, "r²SCAN-D4": 10.49, "B2GP-PLYP-D3(BJ)": 10.79}, {"member": "e⁻ + Hf(CH2tBu)Cl3 → HfCl3⁺ + CH2tBu + 2 e⁻", "ωB97M-V": 11.09, "PBE0-D3(BJ)": 10.94, "r²SCAN-D4": 10.84, "B2GP-PLYP-D3(BJ)": 11.07}, {"member": "e⁻ + Si(CH2tBu)Cl3 → SiCl3⁺ + CH2tBu + 2 e⁻", "ωB97M-V": 11.7, "PBE0-D3(BJ)": 11.65, "r²SCAN-D4": 11.46, "B2GP-PLYP-D3(BJ)": 11.64, "CCSD(T)": 11.73}, {"member": "e⁻ + Ge(CH2tBu)Cl3 → GeCl3⁺ + CH2tBu + 2 e⁻", "ωB97M-V": 11.77, "PBE0-D3(BJ)": 11.69, "r²SCAN-D4": 11.55, "B2GP-PLYP-D3(BJ)": 11.77}, {"member": "e⁻ + Sn(CH2tBu)Cl3 → SnCl3⁺ + CH2tBu + 2 e⁻", "ωB97M-V": 11.58, "PBE0-D3(BJ)": 11.47, "r²SCAN-D4": 11.35, "B2GP-PLYP-D3(BJ)": 11.58}], "agreement": {"margin": 0.05, "all methods": {"on_each_member's_sign": {"agree": 6, "disagree": 0}, "on_each_pair's_order": {"agree": 13, "disagree": 0, "too_close_to_tell": 2}}, "PBE0-D3(BJ) against ωB97M-V": {"on_each_member's_sign": {"agree": 6, "disagree": 0}, "on_each_pair's_order": {"agree": 14, "disagree": 0, "too_close_to_tell": 1}, "mean_difference": -0.113, "mean_absolute_difference_as_percent_of_the_mean_size": 1.0, "mean_absolute_difference_in_changes_between_members_as_percent_of_their_mean_size": 10.4}, "r²SCAN-D4 against ωB97M-V": {"on_each_member's_sign": {"agree": 6, "disagree": 0}, "on_each_pair's_order": {"agree": 14, "disagree": 0, "too_close_to_tell": 1}, "mean_difference": -0.265, "mean_absolute_difference_as_percent_of_the_mean_size": 2.3, "mean_absolute_difference_in_changes_between_members_as_percent_of_their_mean_size": 12.3}, "B2GP-PLYP-D3(BJ) against ωB97M-V": {"on_each_member's_sign": {"agree": 6, "disagree": 0}, "on_each_pair's_order": {"agree": 14, "disagree": 0, "too_close_to_tell": 1}, "mean_difference": -0.0367, "mean_absolute_difference_as_percent_of_the_mean_size": 0.3, "mean_absolute_difference_in_changes_between_members_as_percent_of_their_mean_size": 12.7}}}, {"quantity": "the threshold at 0 K of dissociative attachment, with the electron on what remains, in eV", "methods_and_checks": ["A threshold is the least energy that an electron has to bring for the parts at rest, with no barrier or resonance calculated, and a negative one means that the step gives out energy. Single points in PySCF, in a triple-zeta basis with diffuse functions (quadruple zeta for CCSD(T)), on ωB97X-D3(BJ) structures, with a shared spin–orbit shift and, unless the value is vertical, zero-point energy. A member may never have been made. Each ion has the lowest form that any start reached. Other isomers weren't searched for, and may lie lower. Thresholds of attachment aren't checked against measurements."], "members": [{"member": "e⁻ + Ti(CH2tBu)Cl3 → TiCl3⁻ + CH2tBu", "ωB97M-V": -0.15, "PBE0-D3(BJ)": 0.05, "r²SCAN-D4": 0.36, "B2GP-PLYP-D3(BJ)": 0.31}, {"member": "e⁻ + Zr(CH2tBu)Cl3 → ZrCl3⁻ + CH2tBu", "note": "The methods disagree on the spin of ZrCl3⁻: the triplet is lower in PBE0-D3(BJ), by up to 0.02 eV. The relaxed ZrCl3⁻ is taken as the singlet in every method. In the reference determinant of B2GP-PLYP-D3(BJ), ZrCl3⁻ is a mixture of spins (⟨S²⟩ is 0.62, against 0.00 for a pure singlet), which makes B2GP-PLYP-D3(BJ) less sure.", "ωB97M-V": 1.48, "PBE0-D3(BJ)": 1.55, "r²SCAN-D4": 1.43, "B2GP-PLYP-D3(BJ)": 1.66}, {"member": "e⁻ + Hf(CH2tBu)Cl3 → HfCl3⁻ + CH2tBu", "ωB97M-V": 1.98, "PBE0-D3(BJ)": 2.0, "r²SCAN-D4": 1.96, "B2GP-PLYP-D3(BJ)": 1.98}, {"member": "e⁻ + Si(CH2tBu)Cl3 → SiCl3⁻ + CH2tBu", "ωB97M-V": 0.92, "PBE0-D3(BJ)": 0.9, "r²SCAN-D4": 0.8, "B2GP-PLYP-D3(BJ)": 0.96, "CCSD(T)": 0.99}, {"member": "e⁻ + Ge(CH2tBu)Cl3 → GeCl3⁻ + CH2tBu", "ωB97M-V": -0.59, "PBE0-D3(BJ)": -0.58, "r²SCAN-D4": -0.76, "B2GP-PLYP-D3(BJ)": -0.49}, {"member": "e⁻ + Sn(CH2tBu)Cl3 → SnCl3⁻ + CH2tBu", "ωB97M-V": -1.18, "PBE0-D3(BJ)": -1.21, "r²SCAN-D4": -1.41, "B2GP-PLYP-D3(BJ)": -1.23}], "agreement": {"margin": 0.05, "all methods": {"on_each_member's_sign": {"agree": 5, "disagree": 1}, "on_each_pair's_order": {"agree": 15, "disagree": 0}}, "PBE0-D3(BJ) against ωB97M-V": {"on_each_member's_sign": {"agree": 5, "disagree": 0, "too_close_to_tell": 1}, "on_each_pair's_order": {"agree": 15, "disagree": 0}, "mean_difference": 0.0417, "mean_absolute_difference_as_percent_of_the_mean_size": 5.6, "mean_absolute_difference_in_changes_between_members_as_percent_of_their_mean_size": 6.2}, "r²SCAN-D4 against ωB97M-V": {"on_each_member's_sign": {"agree": 5, "disagree": 1}, "on_each_pair's_order": {"agree": 15, "disagree": 0}, "mean_difference": -0.0133, "mean_absolute_difference_as_percent_of_the_mean_size": 17.5, "mean_absolute_difference_in_changes_between_members_as_percent_of_their_mean_size": 18.3}, "B2GP-PLYP-D3(BJ) against ωB97M-V": {"on_each_member's_sign": {"agree": 5, "disagree": 1}, "on_each_pair's_order": {"agree": 15, "disagree": 0}, "mean_difference": 0.122, "mean_absolute_difference_as_percent_of_the_mean_size": 13.2, "mean_absolute_difference_in_changes_between_members_as_percent_of_their_mean_size": 13.6}}}]}